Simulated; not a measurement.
{"formula": "P2Te2O9", "space_group": "Cc", "property": "lattice thermal conductivity", "of": {"temperature_K": 300}, "method": {"name": "the phonons' Boltzmann equation with three-phonon, four-phonon and isotope scattering, and wave-like tunnelling between branches, on forces from r²SCAN", "program": "The DFT code, phono3py 4.13 and FourPhonon 1.3, with our own scripts for the force constants", "known_error": "In our test of r²SCAN near 300 K on 44 crystals that are bonded in three dimensions, it lay typically 13% above single crystals' measured values and 50% above polycrystals', and one in ten was off by a factor of 2."}, "notes": ["The conductivity is a mean over directions, for the perfect lattice as it is at 0 K, whether or not that survives to this temperature.", "The force constants were fitted to the forces in 142 randomly displaced supercells, with Born charges found by perturbation theory with r²SCAN.", "The strongest bonds set the cubic forces' share, which says little of a loosely held atom.", "The carriers' medians are weighted by the heat that each mode carries, and that of the free path needn't be the product of the other two. These medians follow whichever modes still carry the heat, so more scattering can raise them.", "Branches are counted from the lowest at each wavevector.", "The phonons' mesh has 210 wavevectors, and a listed mode's share of the heat is that of all its equivalent wavevectors together. The modes nearest Γ also stand for the longer waves that the mesh misses, so their shares, and those of the lowest frequencies, depend on the mesh. The four-phonon rates are sampled at random, so the lifetime and share of a mode that is scattered mostly that way can be far off.", "Tunnelling between branches is in the conductivity, and is left out of the shares of the heat and of the medians.", "The grains' walls are taken to scatter every phonon. The values by axis within one grain have the bulk crystal's tunnelling.", "An element's sites are numbered in the order in which the structure lists them.", "Wavevectors q are in the reciprocal axes of the conventional cell.", "The values leave out spin–orbit coupling.", "The remaining notes are on the crystal's structure and ground state.", "The gap in r²SCAN is typically 20 to 30% too narrow, by our tests.", "With spin–orbit coupling a gap in r²SCAN is usually too narrow, so it needn't be nearer the real one than the gap without."], "structure": {"cell": {"a": 5.373, "b": 13.675, "c": 9.606, "beta": 103.4}, "sites": [["P", "4a", 0, 0.0971, 0], ["P", "4a", 0.0588, 0.1832, 0.5913], ["Te", "4a", 0.0252, 0.4697, 0.0574], ["Te", "4a", 0.256, 0.2104, 0.2947], ["O", "4a", 0.0051, 0.2039, 0.9519], ["O", "4a", 0.0103, 0.1909, 0.4268], ["O", "4a", 0.0411, 0.2831, 0.6618], ["O", "4a", 0.0736, 0.0934, 0.1651], ["O", "4a", 0.1932, 0.0352, 0.9415], ["O", "4a", 0.2297, 0.4455, 0.4416], ["O", "4a", 0.3296, 0.1407, 0.6469], ["O", "4a", 0.3566, 0.3842, 0.1314], ["O", "4a", 0.4754, 0.1082, 0.3872]], "relaxed_in": "r²SCAN", "starting_structure": "a measured one from the Crystallography Open Database"}, "values": {"conductivity_W_per_m_K": 2.5, "conductivity_by_axis_W_per_m_K": {"a": 3.2, "b": 2.1, "c": 2.3}, "principal_conductivities_W_per_m_K": [2.0, 2.1, 3.3], "isotopically_pure_conductivity_W_per_m_K": 2.5, "conductivity_in_100_nm_grains_W_per_m_K": 1.8, "conductivity_by_axis_within_one_100_nm_grain_W_per_m_K": {"a": 2.4, "b": 1.5, "c": 1.6}, "frequency_below_which_heat_is_carried_in_100_nm_grains_cm-1": {"50%": 53, "90%": 182}, "percent_of_heat_by_the_lowest_three_branches_in_100_nm_grains": 67, "lattice_thermal_diffusivity_mm2_per_s": 1.2, "isochoric_heat_capacity_MJ_per_m3_K": 2.13, "heat_carriers": {"median_free_path_nm": 43, "median_speed_km_per_s": 2.6, "median_lifetime_ps": 16, "percent_of_heat_capacity_that_carries_half_the_heat": 0.47}, "frequency_below_which_heat_is_carried_cm-1": {"50%": 43, "90%": 120}, "percent_of_heat_by_frequency_cm-1": {"0 to 25": 9, "25 to 50": 53, "50 to 75": 19, "75 to 100": 7, "100 to 125": 3, "125 to 150": 1, "150 to 175": 1, "175 to 200": 1, "200 to 225": 1, "225 to 250": 1, "over 250": 4}, "percent_of_heat_by_branch": {"1": 27, "2": 27, "3": 23, "4": 3, "5": 3, "6": 3, "7 to 78": 13}, "modes_that_carry_the_most_heat": [{"branch": 3, "at": "q = (0, 1/3, 0)", "equivalent_wavevectors": 2, "frequency_cm-1": 39, "speed_km_per_s": 4.4, "lifetime_ps": 28, "percent_of_heat": 5.5}, {"branch": 3, "at": "q = (0, 0, 1/5)", "equivalent_wavevectors": 2, "frequency_cm-1": 30, "speed_km_per_s": 4.0, "lifetime_ps": 30, "percent_of_heat": 4.0}, {"branch": 3, "at": "q = (1/7, 0, 0)", "equivalent_wavevectors": 2, "frequency_cm-1": 48, "speed_km_per_s": 4.6, "lifetime_ps": 16, "percent_of_heat": 3.6}, {"branch": 1, "at": "q = (1/7, 0, 0)", "equivalent_wavevectors": 2, "frequency_cm-1": 28, "speed_km_per_s": 3.0, "lifetime_ps": 36, "percent_of_heat": 3.5}, {"branch": 2, "at": "q = (0, 0, 1/5)", "equivalent_wavevectors": 2, "frequency_cm-1": 22, "speed_km_per_s": 3.0, "lifetime_ps": 48, "percent_of_heat": 3.4}, {"branch": 2, "at": "q = (1/7, 0, 0)", "equivalent_wavevectors": 2, "frequency_cm-1": 30, "speed_km_per_s": 3.5, "lifetime_ps": 23, "percent_of_heat": 3.2}, {"branch": 1, "at": "q = (0, 0, 1/5)", "equivalent_wavevectors": 2, "frequency_cm-1": 21, "speed_km_per_s": 2.9, "lifetime_ps": 43, "percent_of_heat": 3.0}, {"branch": 2, "at": "q = (0, 1/3, 0)", "equivalent_wavevectors": 2, "frequency_cm-1": 27, "speed_km_per_s": 2.9, "lifetime_ps": 32, "percent_of_heat": 2.7}], "heat_capacity_weighted_anharmonic_linewidth_percent_of_frequency": 2.4, "cubic_forces_at_classical_thermal_displacements_percent_of_harmonic": 13, "four_phonon_percent_of_heat_carrying_phonons_scattering": 19, "tunnelling_percent_of_conductivity": 14}, "ground_state": {"method": "r²SCAN", "program": "dft", "energy_above_hull_meV_per_atom": 0, "magnetic_order": "none"}, "notes_on_the_results": {"notes": ["The direction of the lowest principal value lies 12° from the normal to a and b.", "The conductivity would be 23% higher without four-phonon scattering, and unchanged in the relaxation-time approximation.", "Our own correction for the longest sound waves, which phono3py's mesh samples poorly, gives 19% of the conductivity.", "Tunnelling isn't calculated again for the mean values without four-phonon scattering, with one isotope of each element and in grains, but is held at 0.34 W/(m K).", "By the fitted force constants, the lowest optical mode at Γ is 60 cm⁻¹, moving the atoms mostly along a, with 48% of its kinetic energy on Te (47% on Te1), 36% on O (10% on O5) and 16% on P (11% on P1); and the lowest mode of the waves that double the cell, at q = (0, 0, 1/2), is 44 cm⁻¹, with 52% of its kinetic energy on Te (32% on Te1 and 20% on Te2), 35% on O and 13% on P.", "A separate calculation of its harmonic spectrum, by frozen waves, found no imaginary mode at its own wavevectors."]}, "run_times": {"this_property": ["Drawing of randomly displaced supercells: 7 s on 4 vCPUs (AMD EPYC).", "r²SCAN single point, 146 runs: from 10 s (104 atoms, 3 k-points) to 40 s (130 atoms, 6 k-points) on 16 vCPUs (AMD EPYC), summing to 44 min.", "r²SCAN DFPT permittivity and Born charges with their ground state (26 atoms, 30 k-points, further k-points of its own for the field's response): 25 s on 16 vCPUs (AMD EPYC).", "phono3py and FourPhonon, phonon Boltzmann transport with three-phonon scattering and randomly sampled four-phonon processes, after a fit of force constants to given forces (26 atoms, 210 three-phonon q-points): 20 min on 16 vCPUs (Intel Xeon).", "Together these used 17 vCPU-hours."]}}